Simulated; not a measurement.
{"formula": "LaInTeO6", "space_group": "P312", "property": "piezoelectric response", "method": {"name": "r²SCAN, from the Berry phases and stresses of strained cells, the Born charges and the vibrations at Γ, at 0 K", "program": "dft", "known_error": "In our tests of r²SCAN on three crystals like wurtzite, d₃₃ was 2 to 20% from the measured one, and a soft crystal's coefficients, or those whose electrons' and atoms' parts largely cancel, can be much further off."}, "notes": ["The coefficients are the independent ones of one domain, in Voigt's notation, with x along a and y in the plane of a and b. e is for a held strain, and d for a free crystal. Both change sign in the inverted crystal.", "The values leave out spin–orbit coupling.", "The remaining notes are on the crystal's structure and ground state.", "The gap in r²SCAN is typically 20 to 30% too narrow, by our tests."], "values": {"largest_longitudinal_e_C_per_m2": 0.31, "largest_longitudinal_d_pC_per_N": 2.6, "largest_shear_d_pC_per_N": 5.2, "size_of_hydrostatic_d_pC_per_N": 0.0, "largest_longitudinal_g_mV_m_per_N": 21.3, "largest_thickness_coupling_k2_percent": 0.3, "largest_shear_thickness_coupling_k2_percent": 1.4, "largest_clamped_film_e31f_C_per_m2": 0.5, "largest_harvesting_figure_GPa": 2.1, "e_C_per_m2": {"e14": -0.14, "e22": 0.31}, "d_pC_per_N": {"d14": -0.8, "d22": 2.6}, "elastic_constants_GPa": {"C11": 240, "C12": 128, "C13": 91.4, "C33": 153, "C44": 57.8, "C15": -17.9}}, "structure": {"cell": {"a": 5.402, "c": 5.137}, "sites": [["La", "1a", 0, 0, 0], ["In", "1d", "1/3", "2/3", 0.5], ["Te", "1f", "2/3", "1/3", 0.5], ["O", "6l", 0.38, 0.0317, 0.7144]], "relaxed_in": "r²SCAN", "starting_structure": "a calculated one from the Alexandria database"}, "ground_state": {"method": "r²SCAN", "program": "dft", "energy_above_hull_meV_per_atom": 13, "magnetic_order": "none"}, "notes_on_the_results": {"notes": ["The longitudinal e is largest in size along the lattice's [1 −1 0], at +0.31 C/m². Of that, +0.04 comes from the electrons with the atoms held, and +0.27 from the atoms' shifts, to which the vibration at 267 cm⁻¹ (51% O, 39% In and 10% Te, by kinetic energy) gives +0.32.", "A plate's most nearly longitudinal thickness vibration has a coupling k² of up to 0.3%, with the plate's normal along the lattice's [1 −1 0]. Along it, the static permittivity with the cell held is 13.6, and the stiffness against stretching is 240 GPa. A shear thickness vibration's k² is up to 1.4%, with the normal along (x, y, z) = (1.00, 0.00, 0.07). Its motion is along (x, y, z) = (0.00, 1.00, 0.00), with an e of 0.31 C/m² in size and a stiffness at zero field of 58.5 GPa. The static permittivity along that normal is 13.6.", "In a film that its substrate holds in the plane, the transverse coefficient e₃₁,f, which is the charge on its faces for a stretch in the plane, is up to 0.50 C/m² in size, with the film's normal along the lattice's [1 −1 0]. With that normal, e₃₁,f is −0.50 C/m² for a stretch along (x, y, z) = (0.48, 0.83, 0.29), against −0.08 for one across that. Of the −0.50, −0.09 comes from the electrons with the atoms held, and −0.41 from the atoms' shifts, to which the vibration at 267 cm⁻¹ (51% O, 39% In and 10% Te, by kinetic energy) gives −0.48. The harvesting figure e₃₁,f²/ε is up to 2.1 GPa, with the normal along the lattice's [1 −1 0], where the film's relative permittivity is 13.6.", "In size, the largest longitudinal d is 2.6 pC/N, along the lattice's [1 −1 0]. The largest voltage coefficient g of a plate with electrodes on its faces, which is d over the free crystal's permittivity, both along its normal, is 21.3 mV m/N, along the lattice's [1 −1 0]. The largest shear coefficient of any cut is 5.2 pC/N in size, with the field along (x, y, z) = (1.00, 0.00, 0.08), and the shear in a plane that contains the field. The crystal isn't polar, so an equal pressure on all sides gives no polarisation."]}, "run_times": {"this_property": ["r²SCAN DFPT Γ-point phonons, permittivity and Born charges with their ground state (9 atoms, 81 k-points, further k-points of its own for the field's response): 13 s on 16 vCPUs (AMD EPYC).", "r²SCAN single point with Berry-phase polarisation, 5 runs (9 atoms, 5×5×5 k-mesh): 8 to 11 s each on 4 vCPUs (AMD EPYC), summing to 52 s.", "Together these used 6.9 vCPU-minutes."]}}